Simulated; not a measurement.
{"material": "Ce(111) on TiC(001) (rock salt structure)", "family": "metal films on conducting carbides and nitrides", "design": {"metal": "Ce(111)", "substrate": "TiC(001)"}, "method": "The DFT code. r²SCAN+rVV10 with PAW at 450 eV, with spin where the film is Fe, Co, Ni or Cr. A film of four planes (six for Ga, Sb and Bi) is strained to share a cell with the ceramic's slab, usually of up to 140 atoms. PET-MAD picks the best of 16 placings, and DFT relaxes the ceramic's upper half and the film's two nearest planes, with the rest of the film rigid. Each material's crystal and surface energy were calculated once beforehand, and aren't among a design's timed runs.", "check_against_measurements": {"summary": "The work of adhesion was compared with published wetting, mostly read at second hand (Samsonov 1980, Xiao 1996, Nicholas 1998, Frage 2002, and others). Nearly all is of liquid drops, whose works were divided by 0.78, the median ratio of the liquids' measured tensions to the calculated surface energies. Only six pairs on these crystals were scored, too few for a verdict. Changes between Ag, Cu, Co and Ni on TiN were 0.89 J/m² off, against 1.68 for predicting none. The one change of substrate was 2.7 J/m² off, against a single doubtful angle for Co on ZrN, so the least change is supported only for a change of metal. On TiN and TiC, Ag, Cu, Co and Sn came out 0.5 to 1.2 J/m² too high. Pairs that reacted in the laboratory or were disputed were left out, though some are allowed here, such as Co on TiC. The angle was not scored, and the height is unchecked. Those six are all on the rock salt structure. Two that were found later, Cu on Mo₂C and Ag on Ti₂SnC, were missed by 0.1 and 0.2 J/m². The second was calculated to wet fully, so its value is just twice silver's surface energy. The other structures are unchecked, as are films of Sb, Bi and compounds.", "properties": {"work of adhesion": {"bar": "missed, with an error in a change of 1.30 J/m² where at most 0.45 was allowed, on 4 independent changes where 8 were needed", "least_change_taken_as_resolved": "1.5 J/m²"}}}, "no_result": "A structure did not settle.", "run_times": ["search of a film's placings with PET-MAD (136 atoms): 147 s on 16 vCPUs (AMD EPYC).", "r²SCAN+rVV10 relaxation of a slab, 10 runs (48 to 136 atoms): 3,882 to 6,637 s each on 16 vCPUs (AMD EPYC, Intel Xeon).", "r²SCAN+rVV10 relaxation of a slab (88 atoms): 59 s on 16 vCPUs (AMD EPYC)."]}